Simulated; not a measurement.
{"series": "Ions by the loss of F from GeFₙBr, in the gas", "what_changes": "the number of F ligands, n", "about": "These values are gathered from the members' own records, and the series may have further members that aren't given here. A pair of members is compared in the methods that have both. The methods disagree on it if two put it in opposite orders, each by more than any stated margin, and it's otherwise too close to tell if one is within that margin. Signs are counted likewise. A percentage is null where the mean size is within the margin. Agreement between methods doesn't show that they're right.", "quantities": [{"quantity": "the threshold at 0 K of dissociative attachment, with the electron on what is lost, in eV", "methods_and_checks": ["A threshold is the least energy that an electron has to bring for the parts at rest, with no barrier or resonance calculated, and a negative one means that the step gives out energy. Single points in PySCF, in a triple-zeta basis with diffuse functions (quadruple zeta for CCSD(T)), on ωB97X-D3(BJ) structures, with a shared spin–orbit shift and, unless the value is vertical, zero-point energy. A member may never have been made. Each ion has the lowest form that any start reached. Other isomers weren't searched for, and may lie lower. Thresholds of attachment aren't checked against measurements."], "members": [{"member": "e⁻ + GeFBr → GeBr + F⁻", "ωB97M-V": 2.04, "PBE0-D3(BJ)": 2.02, "r²SCAN-D4": 2.1, "B2GP-PLYP-D3(BJ)": 2.0, "CCSD(T)": 2.03}, {"member": "e⁻ + GeF2Br → GeFBr + F⁻", "ωB97M-V": -0.28, "PBE0-D3(BJ)": -0.13, "r²SCAN-D4": 0.01, "B2GP-PLYP-D3(BJ)": -0.24, "CCSD(T)": -0.22}, {"member": "e⁻ + GeF3Br → GeF2Br + F⁻", "ωB97M-V": 1.78, "PBE0-D3(BJ)": 1.76, "r²SCAN-D4": 1.78, "B2GP-PLYP-D3(BJ)": 1.82, "CCSD(T)": 1.97}], "agreement": {"margin": 0.05, "all methods": {"on_each_member's_sign": {"agree": 2, "disagree": 0, "too_close_to_tell": 1}, "on_each_pair's_order": {"agree": 3, "disagree": 0}}, "PBE0-D3(BJ) against ωB97M-V": {"on_each_member's_sign": {"agree": 3, "disagree": 0}, "on_each_pair's_order": {"agree": 3, "disagree": 0}, "mean_difference": 0.0367, "mean_absolute_difference_as_percent_of_the_mean_size": 4.6, "mean_absolute_difference_in_changes_between_members_as_percent_of_their_mean_size": 7.3}, "r²SCAN-D4 against ωB97M-V": {"on_each_member's_sign": {"agree": 2, "disagree": 0, "too_close_to_tell": 1}, "on_each_pair's_order": {"agree": 3, "disagree": 0}, "mean_difference": 0.117, "mean_absolute_difference_as_percent_of_the_mean_size": 8.5, "mean_absolute_difference_in_changes_between_members_as_percent_of_their_mean_size": 12.5}, "B2GP-PLYP-D3(BJ) against ωB97M-V": {"on_each_member's_sign": {"agree": 3, "disagree": 0}, "on_each_pair's_order": {"agree": 3, "disagree": 0}, "mean_difference": 0.0133, "mean_absolute_difference_as_percent_of_the_mean_size": 2.9, "mean_absolute_difference_in_changes_between_members_as_percent_of_their_mean_size": 3.4}, "CCSD(T) against ωB97M-V": {"on_each_member's_sign": {"agree": 3, "disagree": 0}, "on_each_pair's_order": {"agree": 3, "disagree": 0}, "mean_difference": 0.08, "mean_absolute_difference_as_percent_of_the_mean_size": 6.3, "mean_absolute_difference_in_changes_between_members_as_percent_of_their_mean_size": 8.6}}}, {"quantity": "the threshold at 0 K of dissociative ionisation, in eV", "methods_and_checks": ["A threshold is the least energy that an electron has to bring for the parts at rest, with no barrier or resonance calculated, and a negative one means that the step gives out energy. Single points in PySCF, in a triple-zeta basis with diffuse functions (quadruple zeta for CCSD(T)), on ωB97X-D3(BJ) structures, with a shared spin–orbit shift and, unless the value is vertical, zero-point energy. A member may never have been made. Each ion has the lowest form that any start reached. Other isomers weren't searched for, and may lie lower. The check that follows covers only the members that are marked as within it. On 16 measured thresholds of dissociative ionisation (of halomethanes, three hydrides and three carbonyls), ωB97M-V is off by a mean of 0.25 eV (2.1%), which passes the limit of 3% that was set beforehand, as do its trends."], "members": [{"member": "e⁻ + GeFBr → GeBr⁺ + F + 2 e⁻", "ωB97M-V": 12.63, "PBE0-D3(BJ)": 12.58, "r²SCAN-D4": 12.78, "B2GP-PLYP-D3(BJ)": 12.61, "CCSD(T)": 12.68}, {"member": "e⁻ + GeF2Br → GeFBr⁺ + F + 2 e⁻", "ωB97M-V": 13.41, "PBE0-D3(BJ)": 13.36, "r²SCAN-D4": 13.54, "B2GP-PLYP-D3(BJ)": 13.43, "CCSD(T)": 13.52}, {"member": "e⁻ + GeF3Br → GeF2Br⁺ + F + 2 e⁻", "ωB97M-V": 14.3, "PBE0-D3(BJ)": 14.2, "r²SCAN-D4": 14.35, "B2GP-PLYP-D3(BJ)": 14.31, "CCSD(T)": 14.42}], "agreement": {"margin": 0.05, "all methods": {"on_each_member's_sign": {"agree": 3, "disagree": 0}, "on_each_pair's_order": {"agree": 3, "disagree": 0}}, "PBE0-D3(BJ) against ωB97M-V": {"on_each_member's_sign": {"agree": 3, "disagree": 0}, "on_each_pair's_order": {"agree": 3, "disagree": 0}, "mean_difference": -0.0667, "mean_absolute_difference_as_percent_of_the_mean_size": 0.5, "mean_absolute_difference_in_changes_between_members_as_percent_of_their_mean_size": 3.0}, "r²SCAN-D4 against ωB97M-V": {"on_each_member's_sign": {"agree": 3, "disagree": 0}, "on_each_pair's_order": {"agree": 3, "disagree": 0}, "mean_difference": 0.11, "mean_absolute_difference_as_percent_of_the_mean_size": 0.8, "mean_absolute_difference_in_changes_between_members_as_percent_of_their_mean_size": 6.0}, "B2GP-PLYP-D3(BJ) against ωB97M-V": {"on_each_member's_sign": {"agree": 3, "disagree": 0}, "on_each_pair's_order": {"agree": 3, "disagree": 0}, "mean_difference": 0.00333, "mean_absolute_difference_as_percent_of_the_mean_size": 0.1, "mean_absolute_difference_in_changes_between_members_as_percent_of_their_mean_size": 2.4}, "CCSD(T) against ωB97M-V": {"on_each_member's_sign": {"agree": 3, "disagree": 0}, "on_each_pair's_order": {"agree": 3, "disagree": 0}, "mean_difference": 0.0933, "mean_absolute_difference_as_percent_of_the_mean_size": 0.7, "mean_absolute_difference_in_changes_between_members_as_percent_of_their_mean_size": 4.2}}}, {"quantity": "the threshold at 0 K of dissociative attachment, with the electron on what remains, in eV", "methods_and_checks": ["A threshold is the least energy that an electron has to bring for the parts at rest, with no barrier or resonance calculated, and a negative one means that the step gives out energy. Single points in PySCF, in a triple-zeta basis with diffuse functions (quadruple zeta for CCSD(T)), on ωB97X-D3(BJ) structures, with a shared spin–orbit shift and, unless the value is vertical, zero-point energy. A member may never have been made. Each ion has the lowest form that any start reached. Other isomers weren't searched for, and may lie lower. Thresholds of attachment aren't checked against measurements."], "members": [{"member": "e⁻ + GeFBr → GeBr⁻ + F", "ωB97M-V": 4.06, "PBE0-D3(BJ)": 3.83, "r²SCAN-D4": 3.91, "B2GP-PLYP-D3(BJ)": 4.03, "CCSD(T)": 3.98}, {"member": "e⁻ + GeF2Br → GeFBr⁻ + F", "ωB97M-V": 1.84, "PBE0-D3(BJ)": 1.81, "r²SCAN-D4": 1.97, "B2GP-PLYP-D3(BJ)": 1.9, "CCSD(T)": 1.89}, {"member": "e⁻ + GeF3Br → GeF2Br⁻ + F", "ωB97M-V": 1.26, "PBE0-D3(BJ)": 1.27, "r²SCAN-D4": 1.39, "B2GP-PLYP-D3(BJ)": 1.39, "CCSD(T)": 1.49}], "agreement": {"margin": 0.05, "all methods": {"on_each_member's_sign": {"agree": 3, "disagree": 0}, "on_each_pair's_order": {"agree": 3, "disagree": 0}}, "PBE0-D3(BJ) against ωB97M-V": {"on_each_member's_sign": {"agree": 3, "disagree": 0}, "on_each_pair's_order": {"agree": 3, "disagree": 0}, "mean_difference": -0.0833, "mean_absolute_difference_as_percent_of_the_mean_size": 3.8, "mean_absolute_difference_in_changes_between_members_as_percent_of_their_mean_size": 8.6}, "r²SCAN-D4 against ωB97M-V": {"on_each_member's_sign": {"agree": 3, "disagree": 0}, "on_each_pair's_order": {"agree": 3, "disagree": 0}, "mean_difference": 0.0367, "mean_absolute_difference_as_percent_of_the_mean_size": 5.7, "mean_absolute_difference_in_changes_between_members_as_percent_of_their_mean_size": 10.0}, "B2GP-PLYP-D3(BJ) against ωB97M-V": {"on_each_member's_sign": {"agree": 3, "disagree": 0}, "on_each_pair's_order": {"agree": 3, "disagree": 0}, "mean_difference": 0.0533, "mean_absolute_difference_as_percent_of_the_mean_size": 3.1, "mean_absolute_difference_in_changes_between_members_as_percent_of_their_mean_size": 5.7}, "CCSD(T) against ωB97M-V": {"on_each_member's_sign": {"agree": 3, "disagree": 0}, "on_each_pair's_order": {"agree": 3, "disagree": 0}, "mean_difference": 0.0667, "mean_absolute_difference_as_percent_of_the_mean_size": 5.0, "mean_absolute_difference_in_changes_between_members_as_percent_of_their_mean_size": 11.1}}}]}